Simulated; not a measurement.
{"formula": "BaSrPdO3", "space_group": "Imm2", "property": "piezoelectric response", "method": {"name": "r²SCAN, from the Berry phases and stresses of strained cells, the Born charges and the vibrations at Γ, at 0 K", "program": "dft", "known_error": "In our tests of r²SCAN on three crystals like wurtzite, d₃₃ was 2 to 20% from the measured one, and a soft crystal's coefficients, or those whose electrons' and atoms' parts largely cancel, can be much further off."}, "notes": ["The coefficients are the independent ones of one domain, in Voigt's notation, with x along a and y in the plane of a and b. e is for a held strain, and d for a free crystal. Both change sign in the inverted crystal."], "caution": "The crystal's structure or ground state is in some doubt; see the notes after the results.", "structure": {"cell": {"a": 3.7, "b": 4.05, "c": 13.061}, "sites": [["Ba", "2a", 0, 0, 0], ["Sr", "2a", 0, 0, 0.2926], ["Pd", "2a", 0, 0, 0.6457], ["O", "2a", 0, 0, 0.486], ["O", "2a", 0, 0, 0.8016], ["O", "2b", 0, 0.5, 0.6596]], "relaxed_in": "r²SCAN", "starting_structure": "a calculated one, made by putting other elements into a structure from the Materials Project or the Crystallography Open Database and relaxing it with the learned potential PET-OMat"}, "values": {"largest_longitudinal_e_C_per_m2": 0.27, "largest_longitudinal_d_pC_per_N": 3.1, "largest_shear_d_pC_per_N": 9.1, "size_of_hydrostatic_d_pC_per_N": 1.1, "largest_longitudinal_g_mV_m_per_N": 18.9, "largest_thickness_coupling_k2_percent": 0.3, "largest_shear_thickness_coupling_k2_percent": null, "largest_clamped_film_e31f_C_per_m2": 0.51, "largest_harvesting_figure_GPa": 1.5, "e_C_per_m2": {"e15": 0.33, "e24": 0.11, "e31": -0.12, "e32": 0.09, "e33": -0.27}, "d_pC_per_N": {"d15": 9.1, "d24": 1.9, "d31": -0.6, "d32": 0.7, "d33": -1.3}, "elastic_constants_GPa": {"C11": 139, "C12": 53.4, "C13": 60.1, "C22": 253, "C23": 55.2, "C33": 220, "C44": 55.6, "C55": 36.1, "C66": 41.2}}, "ground_state": {"method": "r²SCAN", "program": "dft", "energy_above_hull_meV_per_atom": 15, "magnetic_order": "none"}, "notes_on_the_results": {"notes": ["The longitudinal e is largest in size along c, at −0.27 C/m². Of that, +0.05 comes from the electrons with the atoms held, and −0.32 from the atoms' shifts, to which the vibration at 429 cm⁻¹ (86% O and 14% Pd, by kinetic energy) gives −0.37.", "A plate's most nearly longitudinal thickness vibration has a coupling k² of up to 0.3%, with the plate's normal along c. Along it, the static permittivity with the cell held is 13.4, and the stiffness against stretching is 220 GPa. A shear thickness vibration's k² is too unsure to count as a result, since a small error in the forces would change it by more than a quarter.", "In a film that its substrate holds in the plane, the transverse coefficient e₃₁,f, which is the charge on its faces for a stretch in the plane, is up to 0.51 C/m² in size, with the film's normal along (x, y, z) = (0.89, 0.00, 0.46). With that normal, e₃₁,f is −0.51 C/m² for a stretch along (x, y, z) = (−0.46, 0.00, 0.89), against −0.02 for one across that. Of the −0.51, −0.01 comes from the electrons with the atoms held, and −0.50 from the atoms' shifts, to which the vibration at 53 cm⁻¹ (38% Pd, 34% O and 26% Sr, by kinetic energy) gives −0.56. The harvesting figure e₃₁,f²/ε is up to 1.5 GPa, with the normal along (x, y, z) = (0.87, 0.00, 0.48), where e₃₁,f is 0.50 C/m² in size and the film's relative permittivity is 18.7.", "In size, the largest longitudinal d is 3.1 pC/N, along (x, y, z) = (0.84, 0.00, 0.54). The largest voltage coefficient g of a plate with electrodes on its faces, which is d over the free crystal's permittivity, both along its normal, is 18.9 mV m/N, along (x, y, z) = (0.81, 0.00, 0.58). The largest shear coefficient of any cut is 9.1 pC/N in size, with the field along a, and the shear in a plane that contains the field. The hydrostatic coefficient, which is the polarisation that an equal pressure on all sides gives, is 1.1 pC/N in size. For a field along the polar axis, in whichever sense gives the larger result, the least of the three principal strain coefficients is −0.7 pC/N. That is no further from zero than its error of 0.8 pC/N, so its sign isn't settled.", "Those oversensitive figures came out as follows: the shear k² 1.7%.", "The remaining notes are on the crystal's structure and ground state.", "In our tests on compounds of Rh, Ir, Pd, Pt or Au with oxygen or a halogen, so narrow a gap in r²SCAN was typically 45 to 65% narrower than HSE06's, which may itself be too wide."]}, "run_times": {"this_property": ["r²SCAN DFPT Γ-point phonons, permittivity and Born charges with their ground state (6 atoms, 240 k-points, further k-points of its own for the field's response): 41 s on 16 vCPUs (AMD EPYC).", "r²SCAN single point with Berry-phase polarisation (6 atoms, 12×12×12 k-mesh): 18 s on 4 vCPUs (AMD EPYC).", "r²SCAN single point with Berry-phase polarisation, 6 runs (6 atoms, 12×12×12 k-mesh): 13 to 17 s each on 16 vCPUs (AMD EPYC), summing to 91 s.", "Together these used 36 vCPU-minutes."]}}